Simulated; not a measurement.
{"material": "MoS₂ on PtSeS", "family": "stacked monolayers of transition-metal dichalcogenides", "design": {"first": "PtSeS", "second": "MoS2"}, "method": "VASP, version 6.6.1. Each free sheet is relaxed in r²SCAN+rVV10 within its structure type, after a rough relaxation in PBEsol. Its band edges against the vacuum are HSE06's, plus the shift that spin–orbit coupling gives them in r²SCAN. A common cell of the two, strained by up to about 3% and relaxed in r²SCAN+rVV10, gives the binding energy, the spacing, and the dipole that joining makes, which is added to the free sheets' offsets.", "check_against_measurements": {"summary": "Five measured barriers for electrons, all between dichalcogenides of Mo, W or Pt, were missed by 0.07 eV on average, and the difference between two that share a sheet by 0.13 eV, against 0.29 for predicting no change. Three are differences of excitons' energies that neglect their binding, so are probably too small (Baranowski 2017, Catanzaro 2023, Zhao 2024), one is converted from a valence offset (Li 2021, with Goryca 2019's gaps), and the only one from tunnelling spectra was missed by 0.26 eV (Zhang 2025). No polar sheet, no sheet of Zr, Hf or Pd, and no gap or binding energy was checked.", "properties": {"barrier for electrons": {"bar": "missed, with only five measured junctions and four independent changes, where it asks for six of each (their error in a change was 0.13 eV, against 0.29 for predicting none)", "least_change_taken_as_resolved": "0.3 eV"}}, "failed": {"barrier for holes": "an error in a change of 1.12 eV, against a bar of 0.35 and 1.07 for predicting no change, mostly through three doubtful measurements among nine"}}, "no_result": "The search for the sheets' spacing did not settle.", "run_times": ["r²SCAN+rVV10 relaxation of a free sheet in VASP, on 9×9 k-points (3 atoms): 334 s on 16 vCPUs (Intel Xeon).", "r²SCAN and HSE06 bands of a free sheet in VASP, on 18×18 k-points, 2 runs (3 atoms): 207 to 274 s each on 16 vCPUs (AMD EPYC).", "r²SCAN bands of a free sheet with spin–orbit coupling in VASP, on 36×36 k-points, 2 runs (3 atoms): 238 to 374 s each on 16 vCPUs (AMD EPYC, Intel Xeon).", "r²SCAN+rVV10 relaxation of a free sheet in VASP, on 10×10 k-points (3 atoms): 214 s on 16 vCPUs (AMD EPYC).", "a step, with no result: 2,515 s on 16 vCPUs (AMD EPYC)."]}